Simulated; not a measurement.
{"formula": "Cu2HgSnSe4", "space_group": "I-42m", "property": "phonon spectrum", "method": {"name": "harmonic phonons by finite displacements in r²SCAN", "program": "The DFT code for the forces and phonopy 4.13 for the interpolation, with our own scripts for the force constants and sums", "known_error": "In our tests on crystals that r²SCAN makes metals without moments, the entropy at 298 K was typically 2% from the measured one and at worst 13% too low (13 crystals), the highest optical frequency at Γ, without any longitudinal shift, typically 4% and at worst 14% (14), and the zone's boundary wasn't tested."}, "notes": ["The force constants are from frozen waves at 4 distinct wavevectors, on a superlattice that is at least 11 Å across.", "The electrons are smeared by 0.15 eV, which weakens any anomaly that comes from the Fermi surface.", "The sums over the modes are given whether or not the crystal survives to each temperature, and leave out anharmonicity, thermal expansion and the electrons' part.", "The k-points can move a metal's low modes far: in our tests a denser mesh raised one by half in one metal, and made a large imaginary one real in another.", "An instability that the Fermi surface causes between the calculated wavevectors could be missed, as could a weak one to a uniform strain.", "The Debye temperature is that of a Debye spectrum with the same mean frequency, and can lie far from the usual one, which rests on the sound waves.", "The dispersion's lines are in the reciprocal axes of the conventional cell, and run from Γ up to the wave that doubles the primitive cell. A point with * is interpolated, which is least sure for the lowest branches, and can make a real mode imaginary.", "Wavevectors q are in the reciprocal axes of the conventional cell.", "The values leave out spin–orbit coupling.", "The remaining notes are on the crystal's structure and ground state.", "r²SCAN puts Cu's and Ag's filled d levels too high, so such a compound's gap is typically 0.6 to 1.1 eV too narrow, and can close."], "caution": "Some of these results are doubtful; see the notes after them.", "structure": {"cell": {"a": 5.864, "c": 11.482}, "sites": [["Cu", "4d", 0, 0.5, 0.25], ["Hg", "2a", 0, 0, 0], ["Sn", "2b", 0, 0, 0.5], ["Se", "8i", 0.2425, 0.2425, 0.3582]], "relaxed_in": "r²SCAN", "starting_structure": "a measured one from the Crystallography Open Database"}, "values": {"has_imaginary_modes": false, "highest_frequency_cm-1": 234, "optical_frequencies_at_gamma_cm-1": [36, 36, 48, 61, 73, 73, 124, 124, 133, 162, 162, 165, 165, 168, 179, 179, 180, 185, 211, 211, 229], "frequencies_at_zone_boundary_cm-1": {"q = (0, 0, 1)": [28, 28, 38, 46, 46, 53, 66, 66, 89, 105, 129, 129, 163, 163, 163, 167, 177, 179, 180, 180, 185, 214, 214, 234], "q = (1/2, 1/2, 0)": [30, 32, 35, 41, 46, 50, 62, 67, 105, 113, 124, 133, 151, 151, 168, 170, 177, 180, 181, 182, 187, 211, 211, 233], "q = (1/2, 0, 1/2)": [34, 37, 40, 50, 59, 64, 70, 70, 99, 102, 124, 124, 153, 157, 164, 167, 172, 178, 182, 185, 188, 219, 220, 224]}, "dispersion_cm-1": {"(ζ, 0, 0)": {"ζ = 0": [0, 0, 0, 36, 36, 48, 61, 73, 73, 124, 124, 133, 162, 162, 165, 165, 168, 179, 179, 180, 185, 211, 211, 229], "ζ = 1/4*": [24, 29, 37, 44, 51, 52, 60, 73, 74, 120, 123, 131, 157, 161, 163, 165, 173, 177, 180, 182, 188, 214, 216, 226], "ζ = 1/2*": [33, 39, 39, 51, 60, 62, 69, 70, 93, 110, 118, 128, 154, 156, 165, 167, 172, 179, 181, 186, 188, 219, 222, 223], "ζ = 3/4*": [34, 35, 38, 52, 54, 56, 65, 68, 94, 109, 121, 129, 157, 159, 163, 168, 178, 179, 180, 183, 184, 215, 220, 230], "ζ = 1": [28, 28, 38, 46, 46, 53, 66, 66, 89, 105, 129, 129, 163, 163, 163, 167, 177, 179, 180, 180, 185, 214, 214, 234]}, "(ζ, ζ, 0)": {"ζ = 0": [0, 0, 0, 36, 36, 48, 61, 73, 73, 124, 124, 133, 162, 162, 165, 165, 168, 179, 179, 180, 185, 211, 211, 229], "ζ = 1/8*": [19, 19, 32, 37, 45, 49, 60, 73, 74, 121, 125, 132, 159, 161, 163, 165, 171, 179, 180, 181, 187, 212, 215, 227], "ζ = 1/4*": [30, 33, 37, 39, 54, 57, 69, 70, 75, 115, 126, 132, 155, 158, 164, 165, 175, 179, 180, 184, 187, 212, 219, 226], "ζ = 3/8*": [33, 33, 36, 42, 52, 56, 60, 67, 96, 113, 125, 132, 152, 154, 165, 168, 177, 180, 181, 185, 186, 212, 214, 231], "ζ = 1/2": [30, 32, 35, 41, 46, 50, 62, 67, 105, 113, 124, 133, 151, 151, 168, 170, 177, 180, 181, 182, 187, 211, 211, 233]}, "(0, 0, ζ)": {"ζ = 0": [0, 0, 0, 36, 36, 48, 61, 73, 73, 124, 124, 133, 162, 162, 165, 165, 168, 179, 179, 180, 185, 211, 211, 229], "ζ = 1/4*": [13, 13, 25, 37, 37, 48, 60, 72, 72, 125, 125, 131, 162, 162, 163, 165, 169, 179, 179, 182, 185, 212, 212, 229], "ζ = 1/2*": [23, 23, 39, 40, 40, 56, 57, 70, 70, 125, 127, 127, 161, 163, 163, 166, 171, 179, 179, 183, 185, 213, 213, 231], "ζ = 3/4*": [27, 27, 39, 44, 44, 54, 67, 67, 76, 114, 129, 129, 162, 163, 163, 167, 174, 179, 179, 181, 185, 214, 214, 233], "ζ = 1": [28, 28, 38, 46, 46, 53, 66, 66, 89, 105, 129, 129, 163, 163, 163, 167, 177, 179, 180, 180, 185, 214, 214, 234]}}, "density_of_states": {"bin_width_cm-1": 20, "percent_of_modes": [0, 13, 12, 10, 2, 5, 8, 7, 19, 11, 7, 5]}, "mean_frequency_cm-1": 127, "mean_frequency_by_element_cm-1": {"Cu": 114, "Hg": 58, "Sn": 135, "Se": 149}, "debye_temperature_of_the_mean_frequency_K": 244, "widest_gap_cm-1": 23, "branch_groups": [{"branches": 12, "range_cm-1": [0, 133], "kinetic_energy_percent": {"Cu": 34, "Se": 29, "Hg": 23, "Sn": 14}}, {"branches": 9, "range_cm-1": [151, 188], "kinetic_energy_percent": {"Se": 75, "Cu": 21}}, {"branches": 3, "range_cm-1": [211, 234], "kinetic_energy_percent": {"Se": 60, "Sn": 40}}], "zero_point_energy_meV_per_atom": 23.7, "vibrational_free_energy_meV_per_atom": {"50 K": 22, "100 K": 15, "200 K": -11, "298 K": -50, "600 K": -210, "1000 K": -484}, "vibrational_entropy_J_per_K_mol_atoms": {"50 K": 7.8, "100 K": 18.0, "200 K": 32.5, "298 K": 41.9, "600 K": 59.0, "1000 K": 71.7}, "isochoric_heat_capacity_J_per_K_mol_atoms": {"50 K": 10.8, "100 K": 18.5, "200 K": 22.9, "298 K": 24.0, "600 K": 24.7, "1000 K": 24.9}, "isochoric_specific_heat_at_298_K_J_per_g_K": 0.252, "mean_on_site_force_constant_N_per_m": {"Cu": 58, "Hg": 62, "Sn": 165, "Se": 119}, "rms_displacement_along_one_axis_at_298_K_Å": {"Cu": 0.143, "Hg": 0.155, "Sn": 0.105, "Se": 0.112}, "rms_displacement_along_one_axis_at_0_K_Å": {"Cu": 0.055, "Hg": 0.045, "Sn": 0.039, "Se": 0.044}, "rms_displacement_by_axis_at_298_K_Å": {"Cu": {"c": 0.151, "perpendicular to c": 0.139}, "Hg": {"c": 0.152, "perpendicular to c": 0.156}, "Sn": {"c": 0.103, "perpendicular to c": 0.105}, "Se": {"c": 0.112, "perpendicular to c": 0.112}}}, "ground_state": {"method": "r²SCAN", "program": "dft", "energy_above_hull_meV_per_atom": 0, "magnetic_order": "none"}, "notes_on_the_results": {"notes": ["The zone's boundary is listed only where a wave doubles the cell. The softest mode there has 70% of its kinetic energy on Hg and 19% on Se, and moves the atoms mostly perpendicular to c. Hg moves furthest.", "It's calculated as a metal, without LO–TO splitting, so if the real crystal has a gap, the top of each band of modes may be too low."]}, "run_times": {"this_property": ["r²SCAN single point (8 atoms, 576 k-points): 42 s on 4 vCPUs (Intel Xeon).", "r²SCAN single point, 34 runs: from 21 s (8 atoms, 576 k-points) to 93 s (16 atoms, 288 k-points) on 16 vCPUs, summing to 36 min.", "phonopy, phonon spectrum and thermal properties from given force constants (8 atoms): 1 s on 4 vCPUs (Intel Xeon).", "phonopy, phonon density of states from given force constants (8 atoms): 1 s on 4 vCPUs (Intel Xeon).", "phonopy, phonon dispersion from given force constants (8 atoms): 1 s on 4 vCPUs (Intel Xeon).", "Together these used 9.6 vCPU-hours."]}}